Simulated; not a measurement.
{"formula": "La7Ru2Ag2", "space_group": "Cmmm", "property": "relaxed structure and formation energy", "method": {"name": "r²SCAN", "program": "dft", "known_error": "On alloys and other crystals with few anions or none in our tests, it missed measured formation enthalpies by 0.05 eV per atom and volumes by 1.5% on average. Its competing phases and elements may have used any of our builds. Put on one zero, their energies agreed within 0.13 meV per atom in nine of ten, but about one magnetic run in fifty ended in another state."}, "notes": ["A learned potential took the relaxation's first steps, and DFT finished it. No distortion of lower symmetry was looked for, except any that an order of spins or orbitals brings, so the crystal may be unstable against one.", "The hull is built from a list of measured and predicted phases of these elements, in the same method. Most of those were relaxed by a learned potential and then loosely by DFT, which in a few left the potential's cell as it was.", "In our tests the cohesive energies of 22 transition metals missed by 0.4 eV per atom on average, and a compound carries its elements' errors in proportion.", "The states at the Fermi level are averaged over about 0.1 eV.", "A label such as La1 counts that element's sites, in the structure's order.", "The formation energy is relative to double hcp La, hcp Ru and fcc Ag.", "Our list of phases has no other structure of this formula, so none was compared."], "structure": {"cell": {"a": 8.079, "b": 11.727, "c": 7.165}, "sites": [["La", "2a", 0, 0, 0], ["La", "4l", 0, 0.5, 0.2489], ["La", "8m", 0.25, 0.25, 0.2567], ["Ru", "4i", 0, 0.2993, 0], ["Ag", "4h", 0.1672, 0, 0.5]], "relaxed_in": "r²SCAN", "before_relaxation": {"source": "a calculated one from the Alexandria database", "space_group": "Cmmm", "cell": {"a": 8.132, "b": 11.682, "c": 7.207}, "sites": [["La", "2a", 0, 0, 0], ["La", "4l", 0, 0.5, 0.2485], ["La", "8m", 0.25, 0.25, 0.2567], ["Ru", "4i", 0, 0.2984, 0], ["Ag", "4h", 0.1696, 0, 0.5]]}}, "values": {"formation_energy_eV_per_atom": -0.193, "energy_above_hull_meV_per_atom": 101, "cohesive_energy_eV_per_atom": 4.36, "band_gap_eV": 0.0, "states_at_fermi_level_per_eV_per_atom": 0.97, "unenhanced_sommerfeld_coefficient_mJ_per_K2_per_mol_of_atoms": 2.28, "density_g_per_cm3": 6.8, "volume_Å3_per_atom": 30.86, "magnetic_order": "none", "dimensions_of_bonding": 3, "is_polar": false, "nearest_neighbours_Å": {"Ag–Ag": 2.7, "La–Ru": 2.79}, "neighbours": {"La1": "2 Ru at 3.51 Å, 4 Ag at 3.83 Å and 12 La (8 at 4.01 and 4 at 4.42 Å)", "La2": "2 Ru at 2.95 Å, 2 Ag at 3.24 Å and 8 La (6 at 3.56 to 3.60 and 2 at 4.42 Å)", "La3": "2 Ru at 2.79 Å (98° apart), 2 Ag at 3.48 Å and 8 La at 3.49 to 4.04 Å", "Ru": "7 La (4 at 2.79, 2 at 2.95 and 1 at 3.51 Å)", "Ag": "1 Ag at 2.70 Å and 8 La (2 at 3.24, 4 at 3.48 and 2 at 3.83 Å)"}, "lowest_mixture_of_other_formulas": [{"formula": "La3RuAg", "space_group": "Pnma", "share_of_atoms": 0.682, "formation_energy_eV_per_atom": -0.314, "structure_is_from": "Alexandria"}, {"formula": "La4Ru", "space_group": "I4_1/amd", "share_of_atoms": 0.227, "formation_energy_eV_per_atom": -0.244, "structure_is_from": "Alexandria"}, {"formula": "LaAg", "space_group": "Pnma", "share_of_atoms": 0.091, "formation_energy_eV_per_atom": -0.268, "structure_is_by_analogy": true}], "energy_above_that_mixture_meV_per_atom": 101}, "notes_on_the_results": {"notes": ["No lower state came from starting with parallel or opposed spins. The first, coarse run had moments, which died in the relaxation."]}, "run_times": {"relaxation_and_ground_state": ["The learned potential PET-MAD, first guess at the structure, which DFT may not use (11 atoms): 9 s on 4 vCPUs (AMD EPYC).", "r²SCAN single point, 10 runs (11 atoms): from 19 s (90 k-points, light settings) to 82 s (90 k-points, spin-polarised, light settings) on 4 vCPUs (Intel Xeon), summing to 9.2 min.", "r²SCAN single point, 2 runs (11 atoms): 11 s (288 k-points) and 23 s (90 k-points, spin-polarised, light settings) on 16 vCPUs (Intel Xeon).", "r²SCAN relaxation (11 atoms, 128 k-points, spin-polarised, 6 steps): 73 s on 16 vCPUs (Intel Xeon).", "r²SCAN single point with band energies (11 atoms, 144 k-points, bands at 124 k-points): 28 s on 16 vCPUs (Intel Xeon).", "Together these used 73 vCPU-minutes."]}}